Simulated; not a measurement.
{"formula": "NiPdAuZn", "space_group": "F-43m", "property": "magnetic ground state among collinear orders", "method": {"name": "r²SCAN", "program": "dft", "known_error": "On metals of V to Ni other than oxides and halides in our tests, it told rightly whether a magnet has a net moment or is an antiferromagnet in 82 of 96, made strong magnets' net moments 14% too large on average, and gave moments to 13 of 22 that have no magnetic order. Its competing phases and elements may have used any of our builds. Put on one zero, their energies agreed within 0.13 meV per atom in nine of ten, but about one magnetic run in fifty ended in another state."}, "notes": ["The moments are spins alone, and a site's is that within a sphere whose radius is about 0.4 of its atom's shortest bond.", "The values with spin–orbit coupling rest on a further run, with no atom moved and the spins started along c. All the others leave it out.", "Plain r²SCAN's moments in the antiferromagnetic metals that we tested were about right where the measured ones are large, but 1 to 2 μB too high where those are about 2 μB or less. Plain r²SCAN also gives moments, small or large, to many metals that have no magnetic order."], "caution": "Some of these results are doubtful; see the notes after them.", "structure": {"cell": {"a": 6.067}, "sites": [["Ni", "4a", 0, 0, 0], ["Pd", "4c", 0.25, 0.25, 0.25], ["Au", "4d", 0.75, 0.75, 0.75], ["Zn", "4b", 0.5, 0.5, 0.5]], "relaxed_in": "r²SCAN", "starting_structure": "a calculated one from the Alexandria database"}, "values": {"magnetic_order": "antiferromagnetic", "kind_of_order_is_decided_in_this_method": false, "net_moment_μB_per_formula_unit": 0.0, "site_moments_μB": {"Ni": [0.3, -0.3]}, "with_spin_orbit": {"sizes_of_spin_moments_μB": {"Ni": 0.38}}, "without_it_on_the_same_k_points": {"sizes_of_spin_moments_μB": {"Ni": 0.4}}, "list_of_orders": [{"order": "parallel spins", "energy_meV_per_magnetic_atom": 0}, {"order": "the ground state's order (spins opposed in half of the Ni–Ni pairs at 4.29 Å)", "energy_meV_per_magnetic_atom": 0.8}, {"order": "no moments", "energy_meV_per_magnetic_atom": 1.3}]}, "ground_state": {"method": "r²SCAN", "program": "dft", "energy_above_hull_meV_per_atom": 116}, "notes_on_the_results": {"notes": ["By their coarse meshes of k-points, the list's energies can be several meV off.", "The magnetic order is undecided, since the lowest states are too close to rank with confidence. The values are for one of them. Spins are opposed in half of the Ni–Ni pairs at 4.29 Å and in all at 6.07 Å. The spins form alternating (111) layers, 3.5 Å apart. DFT often gives a metal weak moments that the real one lacks, so this one's may not be real.", "This is the lowest state found from four collinear starts. The list's distances and energies, per Ni, are from rougher runs with fewer k-points, on the structure relaxed from parallel spins. With the full k-points, and relaxed only where that promised a gain, this state lies 0.9 meV per Ni below the state without moments. Relaxing this order promised next to no gain, so its structure is the one to which the parallel start relaxed."]}}